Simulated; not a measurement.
{"series": "adsorption of a growth species, as the crystal changes (reaction: As₄(g) → As₄*; face: (110); cover: none)", "what_changes": "the crystal", "about": "These values are gathered from the members' own records, and the series may have further members that aren't given here. A pair of members is compared in the methods that have both. The methods disagree on it if two put it in opposite orders, each by more than any stated margin, and it's otherwise too close to tell if one is within that margin. Signs are counted likewise. A percentage is null where the mean size is within the margin. Agreement between methods doesn't show that they're right.", "quantities": [{"quantity": "the adsorption energy, in eV", "methods_and_checks": ["Plane-wave PAW DFT on slabs in VASP 6.6.1, with no zero-point terms. A learned potential proposed the structures, r²SCAN+rVV10 converged them, and any other method is a single point on those. This sort of step hasn't been checked against measurements. Where 17 of our saddles' energies from the gas were set against experiments, mostly for small molecules on silicon and metals, r²SCAN+rVV10 was off by 0.38 eV on average (70% of their mean size), and too low in 16. On the same structures the error was 0.30 eV (55%) in rev-vdW-DF2, 0.28 eV (51%) in RPBE. These checks, and any counts of repeated searches, are from calculations in our DFT code, another code. On our DFT code's structures for 81 cases, VASP's barriers and energies differed from that code's by a mean 0.016 eV in r²SCAN+rVV10 (1.4% of their mean size), by 0.009 eV or less in HSE06-D3(BJ) and RPBE (under 1%), and by 0.031 eV in rev-vdW-DF2 (3%). In the 38 quickest of 64 cases that were repeated whole, r²SCAN+rVV10's values differed by a median 0.013 eV (1%). But three of those searches ended with another path or site, and had values up to fourfold, or 1.5 eV, apart. RPBE has no dispersion term, so can put a state that dispersion binds, as it does a large adsorbed molecule, far too high. The methods' agreement is therefore also counted without it."], "members": [{"member": "AlAs", "r²SCAN+rVV10": -0.86, "HSE06-D3(BJ)": -1.29, "rev-vdW-DF2": -0.81, "RPBE": 0.07}, {"member": "GaP", "r²SCAN+rVV10": -0.74, "HSE06-D3(BJ)": -1.14, "rev-vdW-DF2": -0.7, "RPBE": 0.19}, {"member": "InP", "r²SCAN+rVV10": -0.84, "HSE06-D3(BJ)": -1.23, "rev-vdW-DF2": -0.8, "RPBE": 0.12}], "agreement": {"margin": 0.03, "all methods but RPBE": {"on_each_member's_sign": {"agree": 3, "disagree": 0}, "on_each_pair's_order": {"agree": 2, "disagree": 0, "too_close_to_tell": 1}}, "all methods": {"on_each_member's_sign": {"agree": 0, "disagree": 3}, "on_each_pair's_order": {"agree": 2, "disagree": 0, "too_close_to_tell": 1}}, "HSE06-D3(BJ) against r²SCAN+rVV10": {"on_each_member's_sign": {"agree": 3, "disagree": 0}, "on_each_pair's_order": {"agree": 2, "disagree": 0, "too_close_to_tell": 1}, "mean_difference": -0.407, "mean_absolute_difference_as_percent_of_the_mean_size": 50.0, "mean_absolute_difference_in_changes_between_members_as_percent_of_their_mean_size": 33.3}, "rev-vdW-DF2 against r²SCAN+rVV10": {"on_each_member's_sign": {"agree": 3, "disagree": 0}, "on_each_pair's_order": {"agree": 2, "disagree": 0, "too_close_to_tell": 1}, "mean_difference": 0.0433, "mean_absolute_difference_as_percent_of_the_mean_size": 5.3, "mean_absolute_difference_in_changes_between_members_as_percent_of_their_mean_size": 8.3}, "RPBE against r²SCAN+rVV10": {"on_each_member's_sign": {"agree": 0, "disagree": 3}, "on_each_pair's_order": {"agree": 2, "disagree": 0, "too_close_to_tell": 1}, "mean_difference": 0.94, "mean_absolute_difference_as_percent_of_the_mean_size": 115.6, "mean_absolute_difference_in_changes_between_members_as_percent_of_their_mean_size": 25.0}}}]}